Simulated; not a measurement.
{"formula": "La3CrC3", "space_group": "Cmcm", "property": "plasma frequency and Fermi velocity", "method": {"name": "r²SCAN", "program": "The DFT code and BoltzTraP2 26.3.1", "known_error": "In our tests on 28 metals, its plasma frequencies missed the measured ones by 13% in the median and were mostly too high, most of all in the magnets Fe and FeSn, at 1.7 and 2.6 times the measured."}, "notes": ["BoltzTraP2 interpolated the bands from 360 irreducible k-points. The sums over the Fermi surface are at 300 K, without spin–orbit coupling. The plasma frequency is Drude's, unscreened. All electrons are taken to have one mean free path λ, which isn't calculated. Correlations that make electrons heavier are left out.", "The remaining notes are on the crystal's structure and ground state.", "r²SCAN puts the magnetic metals Cr, Fe and Co too low in energy beside many of their compounds, so one that has been made can seem unstable, most of all where that element is among its competing phases."], "structure": {"cell": {"a": 8.847, "b": 10.781, "c": 5.553}, "sites": [["La", "4c", 0, 0.1135, 0.25], ["La", "8g", 0.2006, 0.38, 0.25], ["Cr", "4c", 0, 0.7008, 0.25], ["C", "4c", 0, 0.873, 0.25], ["C", "8g", 0.1862, 0.6285, 0.25]], "relaxed_in": "r²SCAN", "starting_structure": "a calculated one from the Alexandria database"}, "values": {"plasma_frequency_eV": 2.45, "rms_fermi_velocity_1e5_m_per_s": 3.59, "resistivity_times_mean_free_path_1e-16_ohm_m2": 30.5, "lowest_plasma_frequency_eV": 1.79, "highest_plasma_frequency_eV": 3.39, "resistivity_times_mean_free_path_along_best_axis_1e-16_ohm_m2": 16.6, "resistivity_times_mean_free_path_along_worst_axis_1e-16_ohm_m2": 53.9}, "ground_state": {"method": "r²SCAN", "program": "dft", "energy_above_hull_meV_per_atom": 48, "magnetic_order": "none"}, "notes_on_the_results": {"notes": ["The plasma frequency is 3.39 eV along c, 1.79 along a and 1.79 along b, with a root mean square of 2.45. On their own k-mesh, these sums have 0.34 states per eV and atom at the Fermi level.", "The resistivity times λ is 16.6 × 10⁻¹⁶ Ω m² along c, 50.5 along a and 53.9 along b, with a harmonic mean of 30.5."]}, "run_times": {"this_property": ["r²SCAN single point with band energies, 5 runs (14 atoms, 180 k-points): from 10 s (bands at 58 k-points) to 32 s (bands at 320 k-points) on 16 vCPUs (AMD EPYC), summing to 1.7 min.", "BoltzTraP2, band interpolation and Boltzmann transport, 3 runs (14 atoms, 5 bands): from 2 s (58 irreducible k-points) to 3 s (360 irreducible k-points) on 4 vCPUs (Intel Xeon), summing to 7 s.", "Together these used 28 vCPU-minutes."]}}